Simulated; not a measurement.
{"formula": "Y4InGa3", "space_group": "Pmm2", "property": "electric field gradients and quadrupole couplings", "method": {"name": "r²SCAN", "program": "dft", "known_error": "In our tests on 74 crystals, none a known magnet or with a U, 83 quadrupole couplings lay typically 10% from the measured ones, but small ones can be far off, and in four salts with nearly degenerate d orbitals Fe's Mössbauer splittings were mostly 1.6 to 3 times too large."}, "notes": ["The gradients are for atoms at rest. Vzz is the tensor's principal value of largest size. A coupling is the size of eQVzz/h, for the isotope's tabulated quadrupole moment Q (Stone, IAEA, INDC(NDS)-0833, 2021). A site's number counts its element's sites in the structure's order.", "Spin–orbit coupling is left out, which can move the gradients at and beside In. In our tests it moved some heavy elements' by next to nothing, and Bi's in Bi₂Se₃ by over half.", "The gradients are those of the magnetic state, whose order, uneven filling of the orbitals or slight distortion can give a site a gradient or an asymmetry that the structure's symmetry forbids. Where it makes a site's atoms differ, the largest is given. An NQR line leaves out the hyperfine field of that order, which would split it."], "caution": "Some of these results are doubtful; see the notes after them.", "structure": {"cell": {"a": 4.136, "b": 4.383, "c": 11.03}, "sites": [["Y", "1a", 0, 0, 0], ["Y", "1b", 0, 0.5, 0.4866], ["Y", "1c", 0.5, 0, 0.2689], ["Y", "1d", 0.5, 0.5, 0.7771], ["In", "1a", 0, 0, 0.7072], ["Ga", "1b", 0, 0.5, 0.2063], ["Ga", "1c", 0.5, 0, 0.5464], ["Ga", "1d", 0.5, 0.5, 0.0601]], "relaxed_in": "r²SCAN", "starting_structure": "a calculated one from the Alexandria database"}, "values": {"sites": {"Y1": {"Vzz_1e21_V_per_m2": 1.53, "asymmetry": 0.65}, "Y2": {"Vzz_1e21_V_per_m2": 1.71, "asymmetry": 0.17}, "Y3": {"Vzz_1e21_V_per_m2": 1.87, "asymmetry": 0.16}, "Y4": {"Vzz_1e21_V_per_m2": 1.76, "asymmetry": 0.9}, "In": {"Vzz_1e21_V_per_m2": 6.59, "asymmetry": 0.89, "isotope": "115In", "quadrupole_coupling_size_MHz": 123, "highest_NQR_line_MHz": 19.1}, "Ga1": {"Vzz_1e21_V_per_m2": 3.33, "asymmetry": 0.84, "Vzz_axis": "along a", "isotope": "69Ga", "quadrupole_coupling_size_MHz": 13.8, "highest_NQR_line_MHz": 7.65}, "Ga2": {"Vzz_1e21_V_per_m2": -3.02, "asymmetry": 0.88, "Vzz_axis": "along b", "isotope": "69Ga", "quadrupole_coupling_size_MHz": 12.5, "highest_NQR_line_MHz": 7.0}, "Ga3": {"Vzz_1e21_V_per_m2": -3.23, "asymmetry": 0.89, "Vzz_axis": "along b", "isotope": "69Ga", "quadrupole_coupling_size_MHz": 13.3, "highest_NQR_line_MHz": 7.5}}}, "ground_state": {"method": "r²SCAN", "program": "dft", "energy_above_hull_meV_per_atom": 18, "magnetic_order": "ferromagnetic"}, "notes_on_the_results": {"notes": ["By Löwdin's projections, Ga1's p orbital along the axis of Vzz holds 0.75 electrons, and the two across it 0.93 each on average; Ga2's p orbital along the axis of Vzz holds 0.96 electrons, and the two across it 0.82 each on average; Ga3's p orbital along the axis of Vzz holds 0.95 electrons, and the two across it 0.82 each on average. These counts move charge from anions to cations, so they compare only between sites with like neighbours, and to about 0.03 electron. In our tests an imbalance of under 0.2 electron followed the gradient poorly.", "At Y1, Y2, Y3, Y4 and In, a coarser mesh of k-points may change the gradient by up to a quarter, or by 0.04 × 10²¹ V/m² where it is small.", "Where the asymmetry is near 1, Vzz's sign and axis say little.", "The remaining notes are on the crystal's structure and ground state.", "DFT often gives a metal weak moments that the real one lacks, so this one's may not be real."]}, "run_times": {"this_property": ["r²SCAN single point with electric field gradients, 2 runs (8 atoms, spin-polarised): 68 s (880 k-points) and 2.4 min (1,920 k-points) on 16 vCPUs (AMD EPYC).", "r²SCAN single point (8 atoms, 432 k-points, spin-polarised): 51 s on 16 vCPUs (AMD EPYC).", "Together these used 69 vCPU-minutes."]}}